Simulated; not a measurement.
{"formula": "CsCrH3", "space_group": "P6_3/mmc", "property": "orbital make-up of the electronic states", "method": {"name": "r²SCAN, with Löwdin's projections of the states", "program": "our DFT code", "known_error": "In our tests on 61 crystals, our DFT code and VASP agreed within 0.05 eV on a centre and 1 point on a share nine times in ten, but another choice of orbitals often changes a share by 10 to 60% of itself, and typically moves a centre by 0.1 eV, or by 0.3 for an early metal's d and 0.7 for a metal's p."}, "notes": ["Our DFT code projects the states on free atoms' orbitals, made orthogonal by Löwdin's method, and our own script averages over energy, so counts and shares are approximate.", "A shell's centre is the mean energy of the middle 80% of its filled states, over all its element's atoms, and its marks are the means around their 10% and 90% points. Its count includes its share of the bonds, so a formally empty shell has one too.", "Energies are from the Fermi level, and states are counted down to −12 eV, or −17 for Cs 5p and Cr 3d. A shell may have gaps between its marks, so its centre is a mean and needn't be a level. Weight in a distant band can pull a mark far out, and the centre too.", "Densities of states are of both spins, and are converged to about 5%, except beside narrow peaks and in dips. Those at the Fermi level are averaged over about 0.1 eV, so beside a steep edge they take in its tail.", "The empty d shell of Cs isn't projected on, though those of Ca, Sr and Ba are. So the other atoms' figures take in part of that weight, and can read up to about a fifth higher than they would beside one of those three.", "The rest of the states lies in shells that aren't named, such as most elements' outer s, or in no orbital, as between the atoms. Most metals' empty p shells aren't projected on, so their neighbours' counts and shares take in part of that weight.", "These states are calculated without spin–orbit coupling, which would split Cs 5p.", "The remaining notes are on the crystal's structure and ground state.", "A non-collinear magnetic order, of which none was calculated, may be lower.", "r²SCAN can give a metal moments that are too large, or that the real one lacks, and can choose the wrong order.", "r²SCAN puts the magnetic metals Cr, Fe and Co too low in energy beside many of their compounds, so this crystal's energy above the hull may be too high."], "caution": "The crystal's structure or ground state is in some doubt; see the notes after the results.", "structure": {"cell": {"a": 6.326, "c": 5.309}, "sites": [["Cs", "2c", "1/3", "2/3", 0.25], ["Cr", "2a", 0, 0, 0], ["H", "6h", 0.8787, 0.7574, 0.25]], "relaxed_in": "r²SCAN", "starting_structure": "a calculated one, made by putting other elements into a structure from the Materials Project or the Crystallography Open Database and relaxing it with the learned potential PET-OMat"}, "values": {"filled_shells": {"Cs 5p": {"electrons_per_atom": 6.0, "centre_eV": -10.68, "lower_mark_eV": -10.9, "upper_mark_eV": -10.4}, "Cr 3d": {"electrons_per_atom": 4.9, "centre_eV": -2.71, "lower_mark_eV": -5.2, "upper_mark_eV": -0.9}, "H 1s": {"electrons_per_atom": 1.4, "centre_eV": -4.97, "lower_mark_eV": -7.1, "upper_mark_eV": -4.0}}, "states_at_the_fermi_level_per_eV_per_atom": 0.073, "mean_states_per_eV_per_atom_in_ranges_from_the_fermi_level": {"−1.5 to 0 eV": 0.13, "−0.3 to 0 eV": 0.12, "0 to 0.3 eV": 0.12, "0 to 1.5 eV": 0.34}, "shares_at_the_fermi_level_percent": {"Cr 3d": 48, "H 1s": 29, "the rest": 23}, "states_at_the_fermi_level_per_eV_per_atom_of_its_element": {"Cr 3d": 0.18, "H 1s": 0.036}}, "ground_state": {"method": "r²SCAN", "program": "our DFT code", "energy_above_hull_meV_per_atom": 18, "magnetic_order": "antiferromagnetic", "kind_of_order_is_decided_in_this_method": false}, "notes_on_the_results": {"notes": ["Within 1.5 eV of the Fermi level the density of states, per eV and atom and averaged over about 0.1 eV, is highest (0.61) at +1.25 eV. Unaveraged, it is under 0.002, as in a gap or a very light band, from about −1.68 to −0.98 eV.", "The remaining notes are on the crystal's structure and ground state.", "The magnetic order is undecided, since the lowest states are too close to rank with confidence.", "The ground state's bands, in r²SCAN, touch or overlap only slightly, and that functional can close a real gap."]}, "run_times": {"this_property": ["Our DFT code, r²SCAN single point with density of states (20 atoms, 168 k-points, 858-point k-mesh for the density of states, spin-polarised): 66 s on 16 vCPUs (Intel Xeon)."]}}